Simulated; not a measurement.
{"formula": "Sr2CoWO6", "space_group": "P2_1/c", "property": "band gap and magnetic moments under pressure", "method": {"name": "r²SCAN+U (U = 2.3 eV on Co and 3 eV on W), from cells of slightly less and more volume with the shape and atoms relaxed, at 0 K", "program": "dft", "known_error": "In our tests of r²SCAN on nine mostly stiff crystals without moments, the gap's dE/d ln V was on average 1.0 eV from the measured one and its dE/dP 7 meV per GPa, though a soft crystal's error per GPa can be many times that, and those tests say nothing of a magnet's slopes."}, "notes": ["The slopes leave out spin–orbit coupling, which can change them.", "The remaining notes are on the crystal's structure and ground state.", "In our tests on oxides, the gap in r²SCAN with a U missed measured ones by 0.5 eV on average, and was about as often too wide as too narrow.", "r²SCAN+U can choose the wrong magnetic order, or give one to a crystal that really has none."], "structure": {"cell": {"a": 5.621, "b": 5.612, "c": 9.708, "beta": 125.27}, "sites": [["Sr", "4e", 0.253, 0.0199, 0.7499], ["Co", "2a", 0, 0, 0], ["W", "2d", 0.5, 0, 0.5], ["O", "4e", 0.208, 0.0077, 0.2609], ["O", "4e", 0.2645, 0.7162, 0.0266], ["O", "4e", 0.3146, 0.2363, 0.0284]], "relaxed_in": "r²SCAN+U (U = 2.3 eV on Co and 3 eV on W)", "starting_structure": "a measured one from the Crystallography Open Database"}, "values": {"gap_slope_with_pressure_meV_per_GPa": -26.4, "gap_slope_with_log_volume_eV": 3.93, "least_direct_gap_slope_with_log_volume_eV": 3.94, "log_moment_slope_with_log_volume": 0.0, "hydrostatic_bulk_modulus_GPa": 149}, "ground_state": {"method": "r²SCAN+U", "program": "dft", "energy_above_hull_meV_per_atom": 0, "band_gap_eV": 2.64, "band_gap_with_spin_orbit_eV": 2.61, "magnetic_order": "antiferromagnetic"}, "notes_on_the_results": {"notes": ["With 2% less and more volume (steps of 0.02 in ln V), and the shape and atoms relaxed, in the same magnetic order, the pressure changes by +3.12 and −2.84 GPa, which is a bulk modulus of 149 GPa. Each 1% of volume changes a by 0.30%, b by 0.36% and c by 0.32%, and the angles too.", "The r²SCAN+U gap changes by −81 meV when squeezed and by +76 meV when stretched, so dE/d ln V is 3.93 eV and dE/dP is −26.4 meV per GPa.", "The gap stays direct, so the least direct gap has nearly the same slope.", "The integral of the spin density's size, which is 0.30 μB per atom, changes by 0.00% when squeezed and by 0.00% when stretched, so d ln m/d ln V is 0.00."]}, "run_times": {"this_property": ["r²SCAN+U relaxation in a fixed cell, 7 runs (40 atoms, 80 k-points, spin-polarised): from 86 s (2 steps) to 2.6 min (4 steps) on 16 vCPUs (AMD EPYC), summing to 15 min.", "r²SCAN+U single point with band energies, 3 runs (40 atoms, 80 k-points, spin-polarised): from 55 s (bands at 35 k-points) to 68 s (bands at 34 k-points) on 16 vCPUs (AMD EPYC), summing to 3.1 min.", "Together these used 4.7 vCPU-hours."]}}